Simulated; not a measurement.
{"material": "amorphous SiO₂/largely crystalline HfO₂ with an oxide layer of Ce, at 10.9×10¹⁴ cations/cm²", "family": "thinner and thicker dipole layers between amorphous silica and largely crystalline hafnia", "design": {"dopant": "Ce", "codopant": null, "share": 50, "cations": 12}, "added_cations_1e14_per_cm2": {"Ce": 10.88}, "method": "Learned potentials made this structure. NEP89 quenched the two films, and PET-MAD relaxed them, and then, with every mass set to 25 u, melted the middle of the stack at 5000 K, held it at 3200 K for 4.5 ps, cooled it to 1400 K in 9 ps and then to 100 K, and relaxed it. r²SCAN at 500 eV (PAW, Γ point, dipole correction) then relaxed it for up to 12 steps, towards 0.12 eV/Å. Atoms tagged 0 stayed where the potentials put them, and those tagged 2 moved as one body. The undoped stacks' and crystalline oxides' values were calculated beforehand in the DFT code, with the same PAW files. A threshold shift is the vacuum step of a blank, which is the same stack with a layer of HfO₂, less this stack's. The blank's layer has as many cations as this one. What HSE06 adds to the blank is taken from a blank with eight. No cell was tested for whether bonds still join the silica to the hafnia.", "check_against_measurements": "At this dose the method failed its check. With La, Al and Y, mean shifts from the blank were 0.37 V off, where predicting no shift gives 0.29, though the three came out in the measured order. From the stack with no layer, which wasn't the check's zero, they were 0.20 V off. The measured values were interpolated or scaled from other doses, and the other elements and quantities are unchecked at this one. No measured shift was compared for Ce.", "limits": "There is no silicon channel, gate metal or fixed charge, and the layer was put at the interface by hand. The potentials have no explicit long-range electrostatics. PET-MAD's energies favour large dipoles more than r²SCAN's do, so it probably exaggerates differences between layers. The slab's free faces can set its gap. The melt's height is fixed by an assumed volume for each oxide, which the added thickness mostly repeats.", "note": "This is one small glass. Its step scatters from glass to glass by 0.6 to 1.2 V, depending on the layer, so only the mean of many is a prediction. A state's shares are as the DFT code divides it among the atoms, and another division would give other shares.", "zero_of_the_shifts": "The blank only adds HfO₂ to HfO₂, which should shift nothing, yet its vacuum step lies 0.41 ± 0.05 V from that of the stack with no layer, for an unknown cause. So the zero of these shifts is unsure by about that much, and those from the blank were mostly more negative than the measured ones.", "threshold_shift_of_all_cells_V": {"mean": -0.742, "standard_error": 0.063, "cells": 125, "mean_from_the_stack_with_no_layer": -0.341}, "r2SCAN": {"vacuum_step_hafnia_less_silica_eV": -0.971, "slab_gap_eV": 1.184, "highest_filled_state_shares": {"Si": 0.0, "O": 0.95, "Hf": 0.04, "Ce": 0.0}, "lowest_empty_state_shares": {"Si": 0.0, "O": 0.04, "Hf": 0.0, "Ce": 0.96}, "threshold_shift_V": -0.533, "largest_force_left_eV_per_angstrom": 0.486, "dopants": {"Ce": {"effective_coordination_number": 4.99, "oxygen_bond_angstrom": 2.223, "share_of_its_oxygens_on_Si": 0.39, "share_of_its_oxygens_on_Hf": 0.52}}, "Si_O_Si_bridges": 38, "oxygens_on_one_Si": 20, "O_O_bonds": 0}, "structure_from_the_learned_potentials": {"cell_angstrom": [10.5, 10.5, 31.0], "elements": "Si O Si O O O O O O Si O O Si O O O Si O O O Si O O O Si O O O O O Si O Si Si Si Si Si Si O O O O O Si Si O O O Si O O Si O Si Si O O Si O Si O O O O Si O O O O O Si O O Hf O O O O O O O O Hf Hf O Hf O O Hf O O O O O O O O O Hf Hf Hf Hf Hf Hf Hf O Hf O O O O O Hf Hf Hf Hf O O O Hf O O O Hf O O O Hf O O O O O Hf Hf O O O O Hf O Hf O O O O O O Ce O O O O Ce Ce O O Ce O O O Ce O Ce O Ce O Ce O Ce O O Ce Ce O O O O O Ce", "tags": "001010011000010001111111000001010000111000110110110101100110010001101110211221221112112121212112221212111221111211212211222211222212122112121221111111111111111111111111111111111111", "positions_angstrom": [[4.132, 8.754, 5.959], [2.688, 8.373, 5.258], [1.26, 8.189, 16.405], [7.721, 10.191, 6.32], [0.436, 6.655, 19.671], [3.812, 10.216, 6.567], [1.936, 1.716, 6.078], [4.552, 2.345, 10.337], [7.03, 6.47, 12.113], [5.612, 3.394, 6.671], [0.353, 2.418, 8.167], [10.269, 0.332, 6.674], [8.254, 7.881, 8.495], [9.367, 2.809, 10.322], [8.756, 3.938, 7.93], [3.432, 5.638, 8.378], [9.342, 2.672, 8.761], [2.44, 0.909, 10.851], [5.424, 9.595, 12.513], [6.937, 3.579, 10.623], [5.792, 6.323, 13.139], [4.701, 4.862, 10.543], [9.034, 0.014, 14.143], [1.509, 6.233, 10.11], [0.407, 1.832, 6.629], [3.043, 1.366, 8.347], [9.001, 9.326, 8.478], [4.945, 4.82, 6.248], [0.233, 7.231, 5.579], [4.687, 10.322, 9.783], [9.237, 6.753, 6.017], [3.495, 7.873, 9.803], [8.638, 3.799, 6.303], [2.546, 6.866, 9.002], [3.883, 5.871, 6.822], [1.753, 7.31, 6.105], [0.547, 6.179, 11.45], [10.471, 3.425, 12.905], [7.658, 1.347, 11.842], [9.83, 2.774, 5.802], [2.514, 5.866, 5.927], [5.71, 3.415, 8.275], [8.748, 8.48, 12.277], [2.035, 1.352, 12.376], [7.04, 8.724, 6.101], [7.613, 8.842, 18.286], [7.026, 4.939, 15.453], [8.46, 1.379, 8.283], [5.479, 3.601, 9.902], [0.528, 0.034, 19.91], [4.424, 7.41, 6.847], [6.822, 6.485, 15.823], [5.634, 8.903, 5.297], [4.889, 6.793, 18.355], [8.311, 7.203, 11.456], [9.16, 6.843, 7.64], [8.917, 5.226, 5.59], [3.678, 1.089, 9.823], [7.657, 7.613, 9.972], [3.354, 1.25, 6.779], [6.888, 8.104, 7.623], [9.916, 4.554, 17.051], [7.098, 3.296, 6.006], [4.581, 2.198, 6.267], [8.854, 0.055, 7.433], [0.481, 1.927, 12.425], [1.066, 6.597, 16.657], [1.863, 7.658, 7.724], [8.868, 3.58, 12.622], [5.389, 4.779, 13.416], [8.125, 2.797, 11.388], [8.114, 7.74, 5.355], [9.48, 1.518, 25.688], [7.113, 1.531, 20.328], [5.398, 1.904, 13.763], [6.672, 1.516, 25.739], [9.481, 5.02, 25.686], [8.403, 8.535, 22.07], [1.742, 3.267, 23.927], [4.237, 8.516, 25.689], [3.189, 8.567, 22.076], [5.827, 6.802, 19.752], [5.669, 3.419, 15.054], [0.276, 10.265, 25.315], [3.163, 10.424, 20.127], [4.549, 3.281, 21.608], [4.232, 1.523, 25.684], [3.285, 3.007, 19.997], [8.109, 1.518, 24.216], [8.373, 1.537, 22.052], [4.273, 6.766, 23.73], [8.408, 3.207, 20.076], [9.487, 8.519, 25.689], [5.65, 1.508, 21.793], [5.413, 9.94, 15.411], [4.229, 5.02, 25.69], [6.67, 5.016, 25.74], [4.266, 3.274, 23.73], [4.166, 3.288, 17.947], [5.526, 6.767, 25.315], [7.208, 8.545, 20.337], [2.86, 5.018, 24.214], [9.772, 3.254, 21.62], [9.828, 6.752, 21.579], [7.171, 4.94, 20.282], [6.992, 3.267, 23.926], [0.278, 6.767, 25.311], [7.719, 5.098, 18.309], [0.866, 7.351, 12.496], [3.136, 1.54, 22.126], [8.371, 4.971, 22.015], [9.518, 3.266, 23.732], [4.472, 6.768, 21.651], [1.838, 1.509, 20.542], [8.108, 5.018, 24.215], [4.524, 10.226, 21.629], [9.52, 10.266, 23.731], [1.422, 5.018, 25.737], [8.372, 6.79, 20.157], [9.828, 10.266, 21.669], [1.421, 1.516, 25.742], [6.678, 8.519, 25.741], [6.995, 10.266, 23.923], [5.521, 3.268, 25.313], [0.389, 5.024, 21.719], [4.159, 5.348, 18.395], [6.996, 6.768, 23.929], [5.528, 10.266, 25.314], [1.745, 10.268, 23.927], [4.271, 10.264, 23.732], [0.41, 8.501, 21.606], [9.521, 6.769, 23.729], [3.17, 4.916, 22.026], [2.864, 8.518, 24.215], [2.858, 1.518, 24.216], [0.436, 1.497, 22.02], [5.87, 3.259, 19.916], [1.748, 6.769, 23.921], [8.46, 10.294, 20.203], [0.272, 3.266, 25.315], [2.618, 8.507, 15.575], [8.113, 8.518, 24.216], [1.428, 8.516, 25.738], [9.86, 1.506, 17.271], [5.67, 5.071, 21.71], [0.633, 3.082, 20.058], [7.441, 2.252, 15.276], [0.79, 4.623, 12.011], [4.033, 9.042, 14.1], [6.077, 7.173, 14.5], [2.896, 2.652, 12.802], [5.985, 3.295, 17.121], [3.806, 3.532, 15.914], [1.657, 4.502, 15.864], [9.374, 6.42, 17.801], [4.265, 1.216, 17.856], [4.139, 8.254, 18.338], [6.984, 0.634, 13.765], [7.37, 1.163, 18.239], [2.108, 10.473, 13.263], [2.102, 3.851, 17.838], [5.243, 8.524, 10.665], [4.487, 7.07, 12.478], [1.872, 4.907, 19.936], [5.78, 6.849, 17.002], [5.453, 10.122, 17.686], [1.034, 8.904, 17.862], [3.332, 4.675, 12.3], [2.656, 5.337, 14.073], [10.452, 9.266, 13.49], [8.264, 7.113, 16.122], [3.064, 6.774, 20.23], [8.18, 3.133, 17.15], [9.338, 10.292, 17.945], [10.488, 8.795, 15.596], [9.483, 6.194, 11.011], [5.897, 10.234, 19.992], [0.288, 3.643, 14.451], [5.686, 8.45, 21.744], [1.948, 8.6, 19.889]]}, "structure_after_r2SCAN": {"cell_angstrom": [10.5, 10.5, 31.0], "elements": "Si O Si O O O O O O Si O O Si O O O Si O O O Si O O O Si O O O O O Si O Si Si Si Si Si Si O O O O O Si Si O O O Si O O Si O Si Si O O Si O Si O O O O Si O O O O O Si O O Hf O O O O O O O O Hf Hf O Hf O O Hf O O O O O O O O O Hf Hf Hf Hf Hf Hf Hf O Hf O O O O O Hf Hf Hf Hf O O O Hf O O O Hf O O O Hf O O O O O Hf Hf O O O O Hf O Hf O O O O O O Ce O O O O Ce Ce O O Ce O O O Ce O Ce O Ce O Ce O Ce O O Ce Ce O O O O O Ce", "tags": "001010011000010001111111000001010000111000110110110101100110010001101110211221221112112121212112221212111221111211212211222211222212122112121221111111111111111111111111111111111111", "positions_angstrom": [[4.132, 8.754, 5.959], [2.688, 8.373, 5.258], [1.871, 8.022, 16.358], [7.721, 10.191, 6.32], [0.99, 6.536, 19.683], [3.812, 10.216, 6.567], [1.936, 1.716, 6.078], [4.72, 2.159, 10.286], [6.986, 6.491, 12.038], [5.612, 3.394, 6.671], [0.353, 2.418, 8.167], [10.269, 0.332, 6.674], [8.254, 7.881, 8.495], [9.443, 2.81, 10.319], [8.756, 3.938, 7.93], [3.432, 5.638, 8.378], [9.342, 2.672, 8.761], [2.493, 0.918, 10.862], [5.46, 9.644, 12.558], [6.993, 3.447, 10.67], [5.958, 6.382, 13.286], [4.742, 4.731, 10.592], [9.256, -0.383, 14.44], [1.411, 6.155, 9.951], [0.407, 1.832, 6.629], [3.043, 1.366, 8.347], [9.001, 9.326, 8.478], [4.945, 4.82, 6.248], [0.233, 7.231, 5.579], [4.598, 10.154, 9.751], [9.237, 6.753, 6.017], [3.472, 7.729, 9.988], [8.638, 3.799, 6.303], [2.546, 6.866, 9.002], [3.883, 5.871, 6.822], [1.753, 7.31, 6.105], [0.556, 6.101, 11.339], [10.581, 3.424, 12.931], [7.933, 1.244, 11.896], [9.83, 2.774, 5.802], [2.514, 5.866, 5.927], [5.71, 3.415, 8.275], [8.777, 8.449, 12.216], [2.197, 1.426, 12.391], [7.04, 8.724, 6.101], [8.629, 8.423, 18.397], [7.455, 4.862, 15.488], [8.46, 1.379, 8.283], [5.545, 3.496, 9.92], [1.101, -0.143, 19.872], [4.424, 7.41, 6.847], [7.386, 6.436, 15.814], [5.634, 8.903, 5.297], [5.501, 6.676, 18.38], [8.322, 7.157, 11.425], [9.16, 6.843, 7.64], [8.917, 5.226, 5.59], [3.707, 1.02, 9.794], [7.674, 7.587, 9.959], [3.354, 1.25, 6.779], [6.888, 8.104, 7.623], [10.412, 4.522, 17.057], [7.098, 3.296, 6.006], [4.581, 2.198, 6.267], [8.854, 0.055, 7.433], [0.623, 1.928, 12.46], [1.702, 6.455, 16.705], [1.863, 7.658, 7.724], [8.975, 3.557, 12.642], [5.538, 4.85, 13.564], [8.243, 2.738, 11.421], [8.114, 7.74, 5.355], [10.111, 1.32, 25.698], [7.673, 1.356, 20.321], [5.669, 1.83, 13.836], [7.302, 1.318, 25.748], [10.112, 4.822, 25.696], [9.022, 8.357, 22.071], [2.372, 3.069, 23.937], [4.868, 8.318, 25.699], [3.783, 8.378, 22.076], [6.416, 6.665, 19.775], [6.025, 3.376, 15.04], [0.906, 10.067, 25.325], [3.734, 10.204, 20.109], [5.138, 3.1, 21.607], [4.862, 1.325, 25.694], [3.858, 2.85, 19.997], [8.74, 1.32, 24.226], [8.979, 1.353, 22.064], [4.903, 6.568, 23.74], [8.982, 3.004, 20.085], [10.118, 8.321, 25.699], [6.235, 1.288, 21.764], [5.724, 9.956, 15.443], [4.859, 4.822, 25.7], [7.301, 4.818, 25.75], [4.897, 3.076, 23.74], [4.615, 3.214, 17.915], [6.156, 6.569, 25.325], [7.836, 8.348, 20.37], [3.491, 4.82, 24.224], [10.352, 3.048, 21.633], [10.423, 6.568, 21.613], [7.765, 4.728, 20.296], [7.622, 3.069, 23.936], [0.909, 6.569, 25.321], [8.231, 4.961, 18.32], [0.955, 7.333, 12.273], [3.74, 1.349, 22.117], [8.978, 4.747, 22.043], [10.148, 3.068, 23.742], [5.049, 6.59, 21.654], [2.444, 1.325, 20.542], [8.739, 4.82, 24.225], [5.107, 10.002, 21.626], [10.151, 10.068, 23.741], [2.053, 4.82, 25.747], [8.942, 6.551, 20.242], [10.419, 10.105, 21.678], [2.052, 1.318, 25.752], [7.308, 8.321, 25.751], [7.626, 10.068, 23.933], [6.152, 3.07, 25.323], [0.976, 4.846, 21.722], [4.769, 5.241, 18.359], [7.627, 6.57, 23.939], [6.159, 10.068, 25.324], [2.376, 10.07, 23.937], [4.902, 10.066, 23.742], [1.016, 8.339, 21.594], [10.152, 6.571, 23.739], [3.772, 4.733, 22.027], [3.495, 8.32, 24.225], [3.488, 1.32, 24.226], [1.056, 1.285, 22.032], [6.45, 3.074, 19.931], [2.378, 6.571, 23.931], [9.006, 10.157, 20.232], [0.902, 3.068, 25.325], [3.414, 8.561, 16.126], [8.744, 8.32, 24.226], [2.059, 8.318, 25.748], [10.287, 1.514, 17.215], [6.262, 4.9, 21.705], [1.206, 2.878, 20.094], [7.845, 2.2, 15.159], [0.872, 4.611, 12.008], [4.104, 9.3, 14.247], [6.598, 7.153, 14.543], [3.061, 2.724, 12.779], [6.403, 3.093, 17.068], [4.173, 3.474, 15.91], [1.93, 4.336, 15.926], [9.854, 6.443, 17.877], [4.495, 1.117, 17.829], [4.708, 8.115, 18.448], [7.276, 0.522, 13.839], [7.816, 0.939, 18.214], [2.366, 10.575, 13.315], [2.58, 3.806, 17.927], [5.25, 8.487, 10.804], [4.614, 7.168, 12.762], [2.414, 4.748, 19.969], [6.438, 6.876, 17.068], [5.71, 10.066, 17.737], [1.152, 8.714, 17.677], [3.435, 4.812, 12.391], [2.76, 5.395, 14.169], [10.618, 9.202, 13.278], [8.877, 7.004, 16.022], [3.606, 6.616, 20.243], [8.667, 3.094, 17.016], [9.839, 10.262, 18.006], [11.638, 8.446, 14.965], [9.461, 6.097, 11.032], [6.459, 9.984, 19.94], [0.427, 3.632, 14.469], [6.297, 8.262, 21.779], [2.451, 8.404, 19.848]]}, "run_times": ["melt and quench of 2 cells with the learned potential PET-MAD, 64 runs (180 atoms): 2,544 to 5,465 s each on 4 vCPUs (AMD EPYC, Intel Xeon).", "r²SCAN relaxation, 127 runs (180 atoms): 558 to 12,392 s each on 16 vCPUs (AMD EPYC, Intel Xeon).", "HSE06 single point, 4 runs (180 atoms): 775 to 987 s each on 16 vCPUs (AMD EPYC, Intel Xeon)."]}